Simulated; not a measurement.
{"formula": "SrMgSb2", "space_group": "I4/mmm", "property": "plasma frequency and Fermi velocity", "method": {"name": "r²SCAN+rVV10", "program": "The DFT code and BoltzTraP2 26.3.1", "known_error": "In our tests on 28 metals, its plasma frequencies missed the measured ones by 13% in the median and were mostly too high, most of all in the magnets Fe and FeSn, at 1.7 and 2.6 times the measured."}, "caution": "Some of these results are doubtful; see the notes after them.", "values": {"plasma_frequency_eV": null, "rms_fermi_velocity_1e5_m_per_s": null, "resistivity_times_mean_free_path_1e-16_ohm_m2": null}, "structure": {"cell": {"a": 4.469, "c": 23.713}, "sites": [["Sr", "4e", 0, 0, 0.1094], ["Mg", "4d", 0, 0.5, 0.25], ["Sb", "4c", 0, 0.5, 0], ["Sb", "4e", 0, 0, 0.3258]], "relaxed_in": "r²SCAN+rVV10", "starting_structure": "a calculated one from the Alexandria database"}, "ground_state": {"method": "r²SCAN+rVV10", "program": "dft", "energy_above_hull_meV_per_atom": 28, "magnetic_order": "none"}, "notes_on_the_results": {"notes": ["The sums over the Fermi surface are at 300 K, without spin–orbit coupling. The plasma frequency is Drude's, unscreened. All electrons are taken to have one mean free path λ, which isn't calculated. Correlations that make electrons heavier are left out. The figures below failed a check, so they are only a guide, and aren't given as values.", "The plasma frequency is 4.03 eV in the ab plane and 0.34 along c, with a root mean square of 3.29. The root-mean-square velocity is 7.19 × 10⁵ m/s. On their own k-mesh, these sums have 0.24 states per eV and atom at the Fermi level.", "The resistivity times λ is 34.4 × 10⁻¹⁶ Ω m² in the ab plane and 553 along c, with a harmonic mean of 50.0.", "These figures aren't settled: between the two densest k-meshes that were used, the lowest, the middle and the highest plasma frequency differ by 0.19, 0.27 and 0.27 eV, and their root mean square by 6%.", "These figures fail our check of the slopes at some points, where the interpolated ones are about 9% too shallow.", "The remaining notes are on the crystal's structure and ground state.", "Another structure of this formula, one built by analogy in space group Pnma, lies 7 meV per atom below the crystal."]}, "run_times": {"this_property": ["r²SCAN+rVV10 single point with band energies (8 atoms, 243 k-points, bands at 45 k-points): 9 s on 4 vCPUs (AMD EPYC).", "r²SCAN+rVV10 single point with band energies, 16 runs (8 atoms, 243 k-points): from 5 s (bands at 108 k-points) to 50 s (bands at 320 k-points) on 16 vCPUs, summing to 6.2 min.", "BoltzTraP2, band interpolation and Boltzmann transport, 5 runs (8 atoms, 3 bands): from 4 s (45 irreducible k-points) to 20 s (1,624 irreducible k-points) on 4 vCPUs (AMD EPYC), summing to 41 s.", "BoltzTraP2, band interpolation and Boltzmann transport, 2 runs (8 atoms, 3 bands): 94 s (4,468 irreducible k-points) and 12 min (11,666 irreducible k-points) on 32 vCPUs.", "Together these used 8.7 vCPU-hours."]}}